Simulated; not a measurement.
{"formula": "Mg48Si34O85(OH)62", "space_group": "Pm", "property": "the elastic constants, and the bulk, shear and Young's moduli", "method": {"name": "small strains, starting from the crystal as relaxed in PBEsol", "program": "our DFT code", "run_in": "PBEsol", "as_run": ["Our DFT code strained the relaxed crystal, in PBEsol."], "in_general": "The cell is strained slightly along each independent direction, its atoms are relaxed, and the elastic constants are read from the stresses, in the ground state's own method and magnetic order. The moduli are Hill's means for a dense polycrystal at 0 K. They say how a perfect crystal gives at first, and nothing of when it yields or breaks. Our DFT code, VASP or ABINIT gives the forces and stresses, and our own scripts fit the constants to them. Outside our DFT code they also relax the atoms, and they correct VASP's stress for its cutoff."}, "notes": ["Our DFT code strained the relaxed crystal, in PBEsol."], "caution": "Some of these results are doubtful; see the notes after them.", "structure": {"cell": {"a": 7.24, "b": 9.256, "c": 43.487, "beta": 91.02}, "sites": [["Mg", "1a", 0, 0, 0], ["Mg", "1a", -0.0001, 0, 0.2495], ["Mg", "1a", 0.021, 0, 0.1245], ["Mg", "1a", 0.835, 0, 0.6267], ["Mg", "1a", 0.8392, 0, 0.5023], ["Mg", "1a", 0.8642, 0, 0.7508], ["Mg", "1a", 0.9006, 0, 0.377], ["Mg", "1a", 0.9344, 0, 0.8753], ["Mg", "1b", 0.0161, 0.5, 0.0622], ["Mg", "1b", 0.0164, 0.5, 0.1869], ["Mg", "1b", 0.833, 0.5, 0.5645], ["Mg", "1b", 0.8447, 0.5, 0.6887], ["Mg", "1b", 0.8559, 0.5, 0.4397], ["Mg", "1b", 0.8929, 0.5, 0.8132], ["Mg", "1b", 0.9553, 0.5, 0.3123], ["Mg", "1b", 0.974, 0.5, 0.9376], ["Mg", "2c", -0.0088, 0.3343, 0.2499], ["Mg", "2c", 0.0031, 0.3348, 1.0004], ["Mg", "2c", 0.0159, 0.1654, 0.0627], ["Mg", "2c", 0.0129, 0.1655, 0.1874], ["Mg", "2c", 0.0195, 0.3345, 0.125], ["Mg", "2c", 0.8356, 0.3346, 0.6262], ["Mg", "2c", 0.8349, 0.1655, 0.5641], ["Mg", "2c", 0.8442, 0.1654, 0.6883], ["Mg", "2c", 0.8427, 0.3345, 0.5018], ["Mg", "2c", 0.8606, 0.3348, 0.7504], ["Mg", "2c", 0.8645, 0.1656, 0.4393], ["Mg", "2c", 0.8933, 0.166, 0.8125], ["Mg", "2c", 0.8981, 0.3344, 0.3763], ["Mg", "2c", 0.9347, 0.3356, 0.8754], ["Mg", "2c", 0.9573, 0.1655, 0.3131], ["Mg", "2c", 0.9737, 0.1659, 0.9382], ["H", "1a", 0.1225, 0, 0.5455], ["H", "1a", 0.1276, 0, 0.6676], ["H", "1a", 0.1603, 0, 0.4241], ["H", "1a", 0.1689, 0, 0.7899], ["H", "1a", 0.226, 0, 0.9144], ["H", "1a", 0.24, 0, 0.2939], ["H", "1a", 0.2777, 0, 0.0389], ["H", "1a", 0.2832, 0, 0.1653], ["H", "1a", 0.5676, 0, 0.5868], ["H", "1a", 0.584, 0, 0.7123], ["H", "1a", 0.5886, 0, 0.4595], ["H", "1a", 0.6417, 0, 0.8363], ["H", "1a", 0.6705, 0, 0.332], ["H", "1a", 0.6972, 0, 0.9604], ["H", "1a", 0.7231, 0, 0.2046], ["H", "1a", 0.7313, 0, 0.0828], ["H", "1b", 0.1212, 0.5, 0.6065], ["H", "1b", 0.1323, 0.5, 0.4846], ["H", "1b", 0.1415, 0.5, 0.7286], ["H", "1b", 0.2015, 0.5, 0.8525], ["H", "1b", 0.1847, 0.5, 0.3577], ["H", "1b", 0.26, 0.5, 0.976], ["H", "1b", 0.2669, 0.5, 0.2297], ["H", "1b", 0.2857, 0.5, 0.102], ["H", "1b", 0.5716, 0.5, 0.6495], ["H", "1b", 0.5718, 0.5, 0.5237], ["H", "1b", 0.605, 0.5, 0.7751], ["H", "1b", 0.615, 0.5, 0.3956], ["H", "1b", 0.6673, 0.5, 0.898], ["H", "1b", 0.6949, 0.5, 0.2656], ["H", "1b", 0.7213, 0.5, 0.0218], ["H", "1b", 0.7323, 0.5, 0.1437], ["H", "2c", 0.2262, 0.3254, 0.915], ["H", "2c", 0.2311, 0.3236, 0.2943], ["H", "2c", 0.2597, 0.1727, 0.979], ["H", "2c", 0.2789, 0.3246, 0.0422], ["H", "2c", 0.2678, 0.1802, 0.2301], ["H", "2c", 0.283, 0.322, 0.1672], ["H", "2c", 0.2859, 0.1766, 0.1047], ["H", "2c", 0.5722, 0.1779, 0.522], ["H", "2c", 0.5674, 0.323, 0.5842], ["H", "2c", 0.5711, 0.1759, 0.6464], ["H", "2c", 0.5827, 0.3252, 0.7088], ["H", "2c", 0.5877, 0.3203, 0.4594], ["H", "2c", 0.6054, 0.1722, 0.772], ["H", "2c", 0.6243, 0.176, 0.3953], ["H", "2c", 0.6421, 0.3254, 0.8362], ["Si", "2c", 0.2189, 0.1658, 0.6068], ["Si", "2c", 0.2202, 0.3343, 0.5465], ["Si", "2c", 0.2251, 0.3342, 0.6672], ["Si", "2c", 0.2301, 0.1653, 0.4864], ["Si", "2c", 0.2392, 0.1656, 0.7275], ["Si", "2c", 0.2501, 0.3359, 0.4269], ["Si", "2c", 0.2616, 0.3352, 0.7872], ["Si", "2c", 0.3027, 0.1644, 0.8466], ["Si", "2c", 0.2947, 0.1653, 0.3677], ["Si", "2c", 0.5654, 0.1645, 0.9036], ["Si", "2c", 0.5619, 0.3346, 0.3217], ["Si", "2c", 0.6038, 0.3353, 0.9629], ["Si", "2c", 0.6057, 0.1633, 0.2624], ["Si", "2c", 0.6234, 0.1655, 0.0226], ["Si", "2c", 0.6258, 0.3353, 0.2029], ["Si", "2c", 0.6337, 0.3344, 0.0828], ["Si", "2c", 0.6347, 0.1654, 0.143], ["O", "1a", -0.0112, 0, 0.5444], ["O", "1a", -0.0061, 0, 0.6675], ["O", "1a", 0.0274, 0, 0.4209], ["O", "1a", 0.0352, 0, 0.7906], ["O", "1a", 0.0912, 0, 0.9146], ["O", "1a", 0.1061, 0, 0.2947], ["O", "1a", 0.1438, 0, 0.0408], ["O", "1a", 0.1494, 0, 0.1669], ["O", "1a", 0.3037, 0, 0.6038], ["O", "1a", 0.3159, 0, 0.4832], ["O", "1a", 0.3225, 0, 0.7238], ["O", "1a", 0.3732, 0, 0.8378], ["O", "1a", 0.3739, 0, 0.3667], ["O", "1a", 0.4944, 0, 0.9123], ["O", "1a", 0.5178, 0, 0.263], ["O", "1a", 0.5493, 0, 0.1458], ["O", "1a", 0.5397, 0, 0.0264], ["O", "1a", 0.7013, 0, 0.5849], ["O", "1a", 0.7179, 0, 0.7103], ["O", "1a", 0.7226, 0, 0.4587], ["O", "1a", 0.7766, 0, 0.8363], ["O", "1a", 0.8045, 0, 0.3317], ["O", "1a", 0.831, 0, 0.96], ["O", "1a", 0.8566, 0, 0.2065], ["O", "1a", 0.8651, 0, 0.0832], ["O", "1b", -0.0012, 0.5, 0.4828], ["O", "1b", 0.0078, 0.5, 0.7289], ["O", "1b", 0.0678, 0.5, 0.8522], ["O", "1b", 0.0506, 0.5, 0.3577], ["O", "1b", 0.1259, 0.5, 0.9777], ["O", "1b", 0.1329, 0.5, 0.2305], ["O", "1b", 0.1518, 0.5, 0.1038], ["O", "1b", 0.3054, 0.5, 0.5434], ["O", "1b", 0.3093, 0.5, 0.6641], ["O", "1b", 0.3431, 0.5, 0.7822], ["O", "1b", 0.3379, 0.5, 0.4239], ["O", "1b", 0.4888, 0.5, 0.3181], ["O", "1b", 0.5221, 0.5, 0.9681], ["O", "1b", 0.5394, 0.5, 0.2052], ["O", "1b", 0.5491, 0.5, 0.086], ["O", "1b", 0.7054, 0.5, 0.6476], ["O", "1b", 0.7056, 0.5, 0.5221], ["O", "1b", 0.7391, 0.5, 0.7733], ["O", "1b", 0.7489, 0.5, 0.3946], ["O", "1b", 0.801, 0.5, 0.8985], ["O", "1b", 0.8279, 0.5, 0.2684], ["O", "1b", 0.8551, 0.5, 0.0217], ["O", "1b", 0.866, 0.5, 0.1448], ["O", "1b", 0.9875, 0.5, 0.606], ["O", "2c", -0.002, 0.1661, 0.6061], ["O", "2c", -0.0007, 0.3341, 0.5447], ["O", "2c", 0.0043, 0.3337, 0.6675], ["O", "2c", 0.0095, 0.1653, 0.4834], ["O", "2c", 0.0185, 0.1665, 0.7288], ["O", "2c", 0.0303, 0.3363, 0.4219], ["O", "2c", 0.0415, 0.3335, 0.79], ["O", "2c", 0.0775, 0.1717, 0.3592], ["O", "2c", 0.0847, 0.1669, 0.853], ["O", "2c", 0.0922, 0.3313, 0.9151], ["O", "2c", 0.0972, 0.3318, 0.2943], ["O", "2c", 0.1255, 0.167, 0.9783], ["O", "2c", 0.134, 0.1693, 0.2305], ["O", "2c", 0.1447, 0.3321, 0.0414], ["O", "2c", 0.149, 0.3315, 0.1672], ["O", "2c", 0.1518, 0.1682, 0.1042], ["O", "2c", 0.3043, 0.2641, 0.5787], ["O", "2c", 0.3073, 0.2374, 0.6386], ["O", "2c", 0.3091, 0.2334, 0.5191], ["O", "2c", 0.3177, 0.2625, 0.6986], ["O", "2c", 0.3223, 0.2698, 0.4602], ["O", "2c", 0.3364, 0.2357, 0.7586], ["O", "2c", 0.3636, 0.2702, 0.8182], ["O", "2c", 0.3477, 0.2289, 0.402], ["O", "2c", 0.435, 0.2213, 0.875], ["O", "2c", 0.4265, 0.2601, 0.3461], ["O", "2c", 0.503, 0.2708, 0.9318], ["O", "2c", 0.5041, 0.2557, 0.2892], ["O", "2c", 0.5277, 0.2349, 0.9913], ["O", "2c", 0.5323, 0.2376, 0.2301], ["O", "2c", 0.5431, 0.2636, 0.0512], ["O", "2c", 0.5458, 0.2639, 0.1706], ["O", "2c", 0.5492, 0.2364, 0.111], ["O", "2c", 0.7015, 0.3318, 0.5846], ["O", "2c", 0.7052, 0.168, 0.6471], ["O", "2c", 0.7062, 0.1686, 0.5218], ["O", "2c", 0.7168, 0.3322, 0.7098], ["O", "2c", 0.7215, 0.3307, 0.4587], ["O", "2c", 0.7396, 0.1669, 0.7727], ["O", "2c", 0.7582, 0.1681, 0.395], ["O", "2c", 0.7761, 0.3313, 0.8358], ["O", "2c", 0.7838, 0.167, 0.8977], ["O", "2c", 0.7789, 0.3277, 0.3302], ["O", "2c", 0.8241, 0.3335, 0.9606], ["O", "2c", 0.8255, 0.1642, 0.2674], ["O", "2c", 0.8441, 0.1664, 0.0217], ["O", "2c", 0.8464, 0.3346, 0.2058], ["O", "2c", 0.8556, 0.1659, 0.1445], ["O", "2c", 0.8546, 0.3338, 0.0831]], "relaxed_in": "PBEsol", "starting_structure": "a measured one from the Crystallography Open Database"}, "values": {"bulk_modulus_in_GPa": null, "shear_modulus_in_GPa": null, "Young's_modulus_in_GPa": null}, "notes_on_the_results": {"notes": ["Stiffness: a strain of about 1% moves atoms by up to 0.20 Å, too far for the stresses to be taken as linear in it, so there are no reliable elastic constants. The crystal is very soft along that motion, or unstable. Atoms of the site O75 move furthest, one of them roughly along [1−20], under the strain ε₁ = +1% (x along a and y in the plane of a and b).", "A linear fit to the stresses all the same gives, in GPa, C₁₁ = 82.9, C₁₂ = 14.3, C₁₃ = 16.5, C₂₂ = 196, C₂₃ = 53.5, C₃₃ = 178, C₄₄ = 64.8, C₅₅ = 21.0, C₆₆ = 18.5, C₁₅ = 2.7, C₂₅ = 0.7, C₃₅ = 2.3, C₄₆ = −3.7 (atoms relaxed under strains of about 1%, x along a and y in the plane of a and b). Hill's mean of those gives a bulk modulus of 62.8 GPa and a shear modulus of 39.0 GPa. These numbers may be far off, and don't count as results."]}, "run_times": {"this_calculation": ["Our DFT code, PBEsol relaxation in a fixed cell for the elastic constants, 8 runs (291 atoms, 12 k-points): from 10 min (7 steps) to 20 min (14 steps) on 16 vCPUs, summing to 1.9 h."]}}